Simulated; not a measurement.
{"formula": "Ni14AlAs", "space_group": "P4/mmm", "property": "band gap", "method": {"name": "HSE06, without phonons or spin–orbit coupling", "program": "dft", "known_error": "In our tests HSE06 closed several narrow gaps, of up to 0.3 eV, and an optical one of 0.75 eV. A zero can also be false where the real crystal has a lower symmetry."}, "notes": ["The run keeps the crystal's symmetry, so it could miss a gap that needs orbitals or charges to order.", "The remaining notes are on the crystal's structure and ground state.", "r²SCAN can give a metal moments that are too large, or that the real one lacks, and can choose the wrong order."], "caution": "The crystal's structure or ground state is in some doubt; see the notes after the results.", "structure": {"cell": {"a": 4.974, "c": 6.997}, "sites": [["Ni", "1a", 0, 0, 0], ["Ni", "1c", 0.5, 0.5, 0], ["Ni", "2e", 0, 0.5, 0.5], ["Ni", "2f", 0, 0.5, 0], ["Ni", "8r", 0.2497, 0.2497, 0.2452], ["Al", "1b", 0, 0, 0.5], ["As", "1d", 0.5, 0.5, 0.5]], "relaxed_in": "r²SCAN", "starting_structure": "a calculated one from the Alexandria database"}, "values": {"band_gap_eV": 0.0}, "ground_state": {"method": "r²SCAN", "program": "dft", "energy_above_hull_meV_per_atom": 50, "band_gap_eV": 0.0, "magnetic_order": "ferromagnetic", "kind_of_order_is_decided_in_this_method": false}, "notes_on_the_results": {"notes": ["Neither spin has a gap at the Fermi level in HSE06.", "HSE06's result is from a start with a U on the d or f orbitals (but none in the result), which ends 15 meV per atom below the usual start, with no atom moved.", "The remaining notes are on the crystal's structure and ground state.", "The magnetic order is undecided, since the lowest states are too close to rank with confidence."]}, "run_times": {"this_property": ["HSE06 single point with band energies (16 atoms, 108 k-points, bands at 11 k-points, spin-polarised): 1.8 min on 16 vCPUs (AMD EPYC).", "HSE06 single point (16 atoms, 108 k-points, spin-polarised): 13 min on 16 vCPUs (Intel Xeon).", "HSE06 single point with band energies (16 atoms, 108 k-points, bands at 11 k-points, spin-polarised): 30 min on 16 vCPUs (Intel Xeon).", "Together these used 12 vCPU-hours."]}}